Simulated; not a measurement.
{"formula": "SrEuZnN2", "space_group": "I4mm", "property": "band gap", "method": {"name": "HSE06, without phonons or spin–orbit coupling", "program": "our DFT code", "known_error": "In our tests on three rock-salt chalcogenides of divalent europium, HSE06's gap was 1 to 1.5 eV narrower than the measured one, and we have no test on its other compounds."}, "notes": ["The least direct gap is taken within one spin.", "With divalent europium this gap depends on the code: VASP's is usually about 0.3 eV narrower than our DFT code's.", "HSE06 with spin–orbit coupling isn't set up here for magnets.", "Coordinates of k are in the reciprocal axes of the conventional cell.", "The remaining notes are on the crystal's structure and ground state.", "r²SCAN can make the volume of a compound of divalent Eu 5% too small.", "r²SCAN can choose the wrong magnetic order in a metal."], "caution": "The crystal's structure or ground state is in some doubt; see the notes after the results.", "structure": {"cell": {"a": 3.788, "c": 12.535}, "sites": [["Sr", "2a", 0, 0, 0], ["Eu", "2a", 0, 0, 0.3132], ["Zn", "2a", 0, 0, 0.6508], ["N", "2a", 0, 0, 0.5034], ["N", "2a", 0, 0, 0.7971]], "relaxed_in": "r²SCAN", "starting_structure": "a calculated one from the Open Quantum Materials Database"}, "values": {"band_gap_eV": 0.3, "gap_type": "indirect", "valence_top_at": "zone-boundary point k = (0, 0, 1)", "conduction_bottom_at": "zone-boundary point k = (0.5, 0.5, 0)", "least_direct_gap_eV": 0.6, "least_direct_gap_at": "Γ", "band_gap_with_spin_orbit_eV": null}, "ground_state": {"method": "r²SCAN", "program": "our DFT code", "energy_above_hull_meV_per_atom": 30, "band_gap_eV": 0.0, "magnetic_order": "ferromagnetic"}, "notes_on_the_results": {"notes": ["Both edges belong to the majority spin.", "The remaining notes are on the crystal's structure and ground state.", "r²SCAN puts europium's filled 4f states too high, which often closes a gap, and then makes its magnetic order unreliable. In that functional the crystal's electrons nearly fill whole bands, so the real one may well be a semiconductor."]}, "run_times": {"this_property": ["Our DFT code, HSE06 single point with band energies, 3 runs (5 atoms, 147 k-points, spin-polarised): from 99 s (bands at 3 k-points) to 2.7 min (bands at 9 k-points) on 16 vCPUs (Intel Xeon), summing to 6.5 min.", "Our DFT code, PBEsol+U single point (5 atoms, 32 k-points, spin-polarised): 8 s on 4 vCPUs (Intel Xeon).", "Our DFT code, PBEsol+U search for the lowest filling of the orbitals (5 atoms, 32 k-points, spin-polarised, light settings): 11 s on 4 vCPUs (Intel Xeon).", "Our DFT code, PBEsol+U single point (5 atoms, 32 k-points, spin-polarised): 6 s on 4 vCPUs (Intel Xeon).", "Together these used 1.7 vCPU-hours."]}}